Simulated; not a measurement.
{"formula": "Ca3VCl8", "space_group": "R-3m", "property": "effective masses", "method": {"name": "r²SCAN+U+rVV10 without spin–orbit coupling or phonons, as the bare bands' conductivity masses, averaged over each edge's carriers at 300 K", "program": "The DFT code and BoltzTraP2 26.3.1"}, "notes": ["A carrier's mass is the harmonic mean over directions.", "The distance to the next band is the least at one k-point, among the states within 0.1 eV of the edge.", "The masses are averaged over magnetic domains.", "The moments are held in their order, which a real crystal may have lost at 300 K. Another order, even of nearly the same energy, can halve or double a heavy mass.", "These masses can depend strongly on the U, and with the same U two codes differed by a quarter in one of our tests. Real carriers in such a crystal may hop as small polarons, which are left out.", "The remaining notes are on the crystal's structure and ground state.", "In our tests on five chlorides and bromides, the gap in r²SCAN with a U was up to 1.5 eV too narrow.", "r²SCAN+U+rVV10 can choose the wrong magnetic order, or give one to a crystal that really has none."], "caution": "Some of these results are doubtful; see the notes after them.", "structure": {"cell": {"a": 7.927, "c": 17.194}, "sites": [["Ca", "9d", 0.5, 0, 0.5], ["V", "3b", 0, 0, 0.5], ["Cl", "6c", 0, 0, 0.2489], ["Cl", "18h", 0.1552, 0.8448, 0.5805]], "relaxed_in": "r²SCAN+U+rVV10 (U = 1 eV on V)", "starting_structure": "a calculated one from the Alexandria database"}, "values": {"electron_mass_mₑ": 2.3, "electron_masses_by_direction_mₑ": {"in the ab plane": 2.0, "along c": 3.0}, "electron_density_of_states_mass_mₑ": 2.3, "effective_density_of_conduction_states_at_300_K_per_cm3": 8.8e+19, "distance_to_the_next_conduction_band_of_its_spin_eV": 0.11, "hole_mass_mₑ": 28, "hole_masses_by_direction_mₑ": {"in the ab plane": 25, "along c": 39}, "hole_density_of_states_mass_mₑ": 11, "effective_density_of_valence_states_at_300_K_per_cm3": 9.3e+20, "distance_to_the_next_valence_band_of_its_spin_eV": 0.03}, "ground_state": {"method": "r²SCAN+U+rVV10", "program": "dft", "energy_above_hull_meV_per_atom": 41, "magnetic_order": "antiferromagnetic", "kind_of_order_is_decided_in_this_method": false}, "notes_on_the_results": {"notes": ["The magnetic cell is twice as large as the crystal's primitive cell. That folds the bands, so the next band can be the same one, brought from another wavevector.", "The remaining notes are on the crystal's structure and ground state.", "The magnetic order is undecided, since the lowest states are too close to rank with confidence. The spins lie 7.3 Å or more apart and hardly couple, so they would be paramagnetic at all but the lowest temperatures.", "The gap depends on the order: in r²SCAN+U+rVV10 and on the same k-points, another state, with a net moment of 3.0 μB per formula unit, has a gap that is 0.10 eV narrower."], "on_the_method": {"known_error": "We have no test on magnets or on bands as narrow as its holes', whose masses depend strongly on the functional and the U, and whose real carriers often hop as small polarons."}}, "run_times": {"this_property": ["r²SCAN+U+rVV10 single point with band energies, 5 runs (24 atoms, 108 k-points, spin-polarised): from 51 s (bands at 32 k-points) to 8.6 min (bands at 320 k-points) on 16 vCPUs (Intel Xeon), summing to 18 min.", "BoltzTraP2, band interpolation and Boltzmann transport (24 atoms, 12 bands, 269 irreducible k-points): 4 s on 4 vCPUs (Intel Xeon).", "Together these used 4.8 vCPU-hours."]}}